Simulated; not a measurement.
{"formula": "TlBa2O3Br", "space_group": "P4/nmm", "property": "spin–orbit splittings at the band edges", "method": {"name": "r²SCAN with spin–orbit coupling", "program": "dft", "known_error": "In our tests on 11 semiconductors with no atom heavier than tellurium, r²SCAN's split-off energies were typically 5% under the measured ones (in Carrier and Wei, arXiv:cond-mat/0403409), while its gaps are usually too narrow, and its spin splittings have had only one test against measurement (Sakano et al., arXiv:1205.3005)."}, "notes": ["The bands, and so the gap, were made self-consistent with spin–orbit coupling, with no atom moved.", "The crystal has an inversion, which with time reversal keeps every level twofold, so no band's spins are split.", "Coordinates of k are in the reciprocal axes of the conventional cell."], "caution": "The crystal's structure or ground state is in some doubt; see the notes after the results.", "values": {"r²SCAN_gap_without_the_coupling_eV": 0.42, "r²SCAN_gap_with_the_coupling_eV": 0.39, "valence_top_at": "near k = (0.5, 0.5, 0.17)", "conduction_bottom_at": "Γ", "valence_spin_splitting_meV": 0, "valence_spin_splitting_coefficient_α_eV_Å": 0, "conduction_spin_splitting_meV": 0, "conduction_spin_splitting_coefficient_α_eV_Å": 0}, "structure": {"origin_choice": 2, "cell": {"a": 4.375, "c": 15.481}, "sites": [["Tl", "2c", 0.25, 0.25, 0.2074], ["Ba", "2c", 0.25, 0.25, 0.6585], ["Ba", "2c", 0.25, 0.25, 0.9065], ["Br", "2c", 0.25, 0.25, 0.4244], ["O", "2c", 0.25, 0.25, 0.0668], ["O", "4f", 0.75, 0.25, 0.2323]], "relaxed_in": "r²SCAN", "starting_structure": "a calculated one, made by putting other elements into a structure from the Materials Project or the Crystallography Open Database and relaxing it with the learned potential PET-OMat"}, "ground_state": {"method": "r²SCAN", "program": "dft", "energy_above_hull_meV_per_atom": 17, "magnetic_order": "none"}, "notes_on_the_results": {"notes": ["Without the coupling, neither edge is a threefold level that lies clear of the other bands, so no split-off energy is given.", "The remaining notes are on the crystal's structure and ground state.", "The crystal lies 17 meV per atom above another structure of this formula, one from our own calculations in space group P6_3/mmc.", "In r²SCAN, a gap as narrow as this crystal's is often half the real one, or less."]}, "run_times": {"this_property": ["r²SCAN+SOC single point with band energies (14 atoms, 50 k-points, with a search for the band edges over many further k-points): 12 s on 16 vCPUs (AMD EPYC)."]}}